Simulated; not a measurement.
{"fragment": "Mo(cyclo[CCHCHCHCHCH])", "formula": "MoC6H5", "face": "Mo₅Si₃(110)", "about": "Part of a network of reactions for the thermal atomic layer deposition of Mo5Si3 on itself. The slab was cut from the crystal at rev-vdW-DF2's lattice (a = 9.661, c = 4.905 Å), and is 6.8 Å thick, with its lowest 39% of atoms held and Si outermost. In rev-vdW-DF2 it had the lowest surface energy of 18 endings of 3 low-index faces that aren't polar, each in its smallest cell, at chemical potentials midway between those of the film's equilibria with its two neighbouring solids. In rev-vdW-DF2's tests of this slab with Cl, CO and an adatom, a finer k-mesh than the energies' moved an energy of adsorption by up to 0.01 eV (0.7%), a wider cell (where the site was the same) by 0.010 eV (0.5%), and more held layers by 0.11 eV (5.8%), where the percentages are of those energies' mean size.", "method": "Plane-wave PAW DFT. rev-vdW-DF2 made the structures and vibrations, from starts that learned potentials proposed, and r²SCAN+rVV10, optB88-vdW and RPBE are single points on those structures. optB88-vdW is close kin to rev-vdW-DF2, so their agreement shows little, and RPBE has no dispersion, so it binds large fragments too weakly. A star marks what is adsorbed. Each fragment is alone in its cell on a clean face, where a film that grows is crowded and rough. Energies are electronic, with no zero-point energy unless they say so. The slab is Mo30Si24, with its lowest 21 atoms held, in a cell of 1.01 nm² by 25 Å, with a dipole correction. Its k-mesh is 2×2 shifted for structures and 3×3 for energies, which are extrapolated from a Gaussian smearing of 0.2 eV. Each energy had a search for lower electronic states. rev-vdW-DF2's also tested for a magnet, and the other methods have spin only where it found one. Free molecules and solids were relaxed in rev-vdW-DF2 too, in cells and meshes of their own, and each method has one cutoff for them and the slab. Atoms count as bonded within 1.22 times the sum of their covalent radii plus 0.1 Å, and hollows of different stacking aren't told apart. Wavenumbers are with the slab held still, so by the reduced mass the stretch of a bond to one of its atoms is too low, by up to about half where that atom is much the lighter.", "search": "The learned potential PET-MAD relaxed 112 starts, which were made by docking it at random sites. It then tried 96 changes to the lowest. Another learned potential relaxed 144 more starts. DFT relaxed 3 of the proposed structures.", "known_errors": ["Against 9 binding energies of H, O and small molecules on Ru, Rh and Ir, derived from measurements, the mean absolute error was 0.33 eV (29% of the mean size) in rev-vdW-DF2, 0.49 (43%) in r²SCAN+rVV10, 0.33 (29%) in optB88-vdW and 0.29 (25%) in RPBE. In rev-vdW-DF2, all of them were too strong. RPBE's error is mostly that of NH₃ and two alkanes, which it binds too weakly or not at all. In rev-vdW-DF2, 7 differences between them of over 0.2 eV (0.61 on average) were 25% off, and 100% had the right sign. So rev-vdW-DF2 missed our pass mark (0.2 eV and 25%, with differences under 50% off and 85% right in sign). Trends between faces are barely tested. No measured case had a halogen, a precursor or a large ligand, or was on Mo or a compound.", "In all 26 whole reactions that were checked against tabulated enthalpies (of metal halides, carbonyls and RuO₄), all four methods put the way from the gaseous precursor to the film too far uphill, by a mean 1.6 to 1.9 eV a molecule (47% to 57% of the mean size). Their spread doesn't show this error, and how it's shared among the steps is unknown.", "A random 75 early fragments were searched again, about three times as hard and from another seed. In rev-vdW-DF2 that found a state over 0.1 eV lower (3% of a mean formation energy) in 6 of them, by at most 0.8 eV. The larger ones among them had had about 50 to 65 starts on PET-MAD, where later ones have 112."], "first_starts_that_became_something_else_on_PET-MAD": {"MoH(cyclo[CCCHCHCHCH])*": 1}, "formation_energy_eV": {"reaction": "Mo(solid) + 6 CH4(g) → Mo(cyclo[CCHCHCHCHCH])* + 9.5 H2(g)", "rev-vdW-DF2": 6.22, "r²SCAN+rVV10": 7.02, "optB88-vdW": 6.27, "RPBE": 8.01, "range": "1.79 eV, 26% of their mean size (0.80 eV without RPBE)", "signs": "agree"}, "in_rev-vdW-DF2": {"bonded": "Mo to 3 Mo and 3 Si; C to 1 Mo", "bonds_to_the_slab_Å": {"Mo1–Si(s)": [2.44, 2.49, 2.57], "Mo1–Mo(s)": [2.81, 3.01, 3.34], "C2–Mo(s)": [2.27]}, "own_bonds_Å": {"Mo1–C2": 2.36, "Mo1–C3": 2.32, "C2–C3": 1.45, "Mo1–C5": 2.33, "C3–C5": 1.42, "Mo1–C7": 2.35, "C5–C7": 1.42, "Mo1–C9": 2.32, "C7–C9": 1.41, "Mo1–C11": 2.31, "C2–C11": 1.44, "C9–C11": 1.44}, "bader_charge_e": -0.15, "bader_charges_e": {"Mo1": 0.58, "C2": -0.33, "C3": -0.14, "C5": -0.12, "C7": -0.1, "C9": -0.12, "C11": -0.18}, "work_function_eV": {"clean": 4.92, "with_it": 4.12}, "d_band_centre_of_the_bonded_atoms_when_clean_eV": -0.34, "largest_move_of_a_slab_atom_Å": 0.22, "wavenumbers_cm-1": "89 119 147 172 178 190 309 323 356 408 450 594 605 620 763 832 850 889 911 941 981 999 1010 1118 1140 1231 1312 1354 1380 1444 1454 2988 3044 3089 3093 3112", "poses_and_their_eV_above_it_on_the_structures_mesh": [["Mo to 3 Mo and 3 Si; C to 1 Mo", 0.0], ["Mo to 3 Mo and 3 Si; C to 1 Mo", 0.25], ["Mo to 3 Mo and 3 Si; C to 1 Si", 0.3]], "structure_Å": "Mo1 0.00 0.00 0.83; C2 -0.20 -2.33 1.16; C3 -1.35 -1.65 1.73; H4 -2.35 -1.91 1.39; C5 -1.27 -0.61 2.70; H6 -2.19 -0.13 3.04; C7 -0.01 -0.17 3.17; H8 0.07 0.65 3.89; C9 1.15 -0.81 2.67; H10 2.14 -0.49 3.00; C11 1.05 -1.87 1.71; H12 1.98 -2.36 1.40; Mo(s) 0.46 0.94 -1.99; Si(s) -1.33 -0.77 -1.06; Mo(s) 1.54 -1.52 -0.96; Mo(s) -2.11 1.84 -0.99; Si(s) 2.17 0.94 0.07; Si(s) 0.25 2.46 0.14; Mo(s) -0.36 -3.47 -0.80"}, "run_times": ["a search for a fragment's poses with the learned potential PET-MAD (66 atoms): 728 s on 16 vCPUs (Intel Xeon).", "relaxations with a learned potential, and not DFT (66 atoms): 27 s on one shared H100.", "rev-vdW-DF2 relaxation of a slab, 4 runs (54 to 66 atoms): 20 to 260 s each on 16 vCPUs (AMD EPYC, Intel Xeon).", "rev-vdW-DF2 single point on a slab, with a search for lower electronic states, 3 runs (54 to 66 atoms): 17 to 294 s each on 16 vCPUs (AMD EPYC, Intel Xeon).", "r²SCAN+rVV10 single point on a slab, with a search for lower electronic states, 2 runs (54 to 66 atoms): 51 to 163 s each on 16 vCPUs (AMD EPYC, Intel Xeon).", "optB88-vdW single point on a slab, with a search for lower electronic states, 2 runs (54 to 66 atoms): 41 to 43 s each on 16 vCPUs (Intel Xeon).", "RPBE single point on a slab, with a search for lower electronic states, 2 runs (54 to 66 atoms): 27 to 41 s each on 16 vCPUs (AMD EPYC, Intel Xeon).", "rev-vdW-DF2 force constants of an adsorbate by finite differences in the DFT code, 2 runs (66 atoms): 324 to 518 s each on 16 vCPUs (AMD EPYC)."]}